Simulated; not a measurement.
{"formula": "Ba3Co4Ga4", "space_group": "I-42m", "property": "plasma frequency and Fermi velocity", "method": {"name": "r²SCAN", "program": "The DFT code and BoltzTraP2 26.3.1", "known_error": "In our tests on 28 metals, its plasma frequencies missed the measured ones by 13% in the median and were mostly too high, most of all in the magnets Fe and FeSn, at 1.7 and 2.6 times the measured."}, "notes": ["BoltzTraP2 interpolated the bands from 365 irreducible k-points. The sums over the Fermi surface are at 300 K, without spin–orbit coupling. The plasma frequency is Drude's, unscreened. All electrons are taken to have one mean free path λ, which isn't calculated. Correlations that make electrons heavier are left out.", "These are the figures of the magnetic order that is given, and can change much with that order.", "The remaining notes are on the crystal's structure and ground state.", "r²SCAN puts the magnetic metals Cr, Fe and Co too low in energy beside many of their compounds, so one that has been made can seem unstable, most of all where that element is among its competing phases.", "r²SCAN can give a metal moments that are too large, or that the real one lacks, and can choose the wrong order."], "caution": "The crystal's structure or ground state is in some doubt; see the notes after the results.", "values": {"plasma_frequency_eV": 1.54, "rms_fermi_velocity_1e5_m_per_s": 1.77, "resistivity_times_mean_free_path_1e-16_ohm_m2": 40.0, "lowest_plasma_frequency_eV": 1.19, "highest_plasma_frequency_eV": 1.68, "resistivity_times_mean_free_path_along_best_axis_1e-16_ohm_m2": 33.2, "resistivity_times_mean_free_path_along_worst_axis_1e-16_ohm_m2": 67.2}, "structure": {"cell": {"a": 7.691, "c": 8.079}, "sites": [["Ba", "2a", 0, 0, 0], ["Ba", "4c", 0, 0.5, 0], ["Co", "8i", 0.1083, 0.1083, 0.3783], ["Ga", "8i", 0.1987, 0.1987, 0.7017]], "relaxed_in": "r²SCAN", "starting_structure": "a calculated one from the Alexandria database"}, "ground_state": {"method": "r²SCAN", "program": "dft", "energy_above_hull_meV_per_atom": 229, "magnetic_order": "antiferromagnetic", "kind_of_order_is_decided_in_this_method": false}, "notes_on_the_results": {"notes": ["The plasma frequency is 1.68 eV in the ab plane and 1.19 along c, with a root mean square of 1.54. On their own k-mesh, these sums have 0.63 states per eV and atom at the Fermi level.", "The resistivity times λ is 33.2 × 10⁻¹⁶ Ω m² in the ab plane and 67.2 along c, with a harmonic mean of 40.0.", "The remaining notes are on the crystal's structure and ground state.", "The crystal's relaxation began in space group I-43m with 11 atoms in the primitive cell, and didn't keep that symmetry.", "The magnetic order is undecided, since the lowest states are too close to rank with confidence.", "The pattern of the opposed spins is in doubt, since the order that was lowest in rougher runs seems to lack a change of structure by which the ground state gained.", "Against the structure on which the magnetic orders were first compared, the lowest one's relaxation strains the crystal by up to 3.9% and shifts atoms by up to 0.10 Å."]}, "run_times": {"this_property": ["r²SCAN single point with band energies, 5 runs (11 atoms, 384 k-points, spin-polarised): from 62 s (bands at 64 k-points) to 6.6 min (bands at 320 k-points) on 16 vCPUs (Intel Xeon), summing to 13 min.", "BoltzTraP2, band interpolation and Boltzmann transport, 3 runs (11 atoms): from 4 s (12 bands, 64 irreducible k-points) to 4 s (10 bands, 365 irreducible k-points) on 4 vCPUs (AMD EPYC), summing to 12 s.", "Together these used 3.4 vCPU-hours."]}}